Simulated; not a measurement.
{"formula": "Co4ZnGa5", "space_group": "P4/mmm", "property": "electric field gradients and quadrupole couplings", "method": {"name": "r²SCAN", "program": "dft", "known_error": "In our tests on 74 crystals, none a known magnet or with a U, 83 quadrupole couplings lay typically 10% from the measured ones, but small ones can be far off, and in four salts with nearly degenerate d orbitals Fe's Mössbauer splittings were mostly 1.6 to 3 times too large."}, "notes": ["The gradients are for atoms at rest. Vzz is the tensor's principal value of largest size. A coupling is the size of eQVzz/h, for the isotope's tabulated quadrupole moment Q (Stone, IAEA, INDC(NDS)-0833, 2021). A site's number counts its element's sites in the structure's order.", "The gradients are those of the magnetic state, whose order, uneven filling of the orbitals or slight distortion can give a site a gradient or an asymmetry that the structure's symmetry forbids. Where it makes a site's atoms differ, the largest is given. An NQR line leaves out the hyperfine field of that order, which would split it.", "The remaining notes are on the crystal's structure and ground state.", "r²SCAN puts the magnetic metals Cr, Fe and Co too low in energy beside many of their compounds, so one that has been made can seem unstable, most of all where that element is among its competing phases.", "r²SCAN can give a metal moments that are too large, or that the real one lacks, and can choose the wrong order."], "caution": "Some of these results are doubtful; see the notes after them.", "structure": {"cell": {"a": 2.933, "c": 14.385}, "sites": [["Co", "2g", 0, 0, 0.2079], ["Co", "2g", 0, 0, 0.4039], ["Zn", "1a", 0, 0, 0], ["Ga", "1d", 0.5, 0.5, 0.5], ["Ga", "2h", 0.5, 0.5, 0.1182], ["Ga", "2h", 0.5, 0.5, 0.3084]], "relaxed_in": "r²SCAN", "starting_structure": "a calculated one from the Alexandria database"}, "values": {"sites": {"Co1": {"Vzz_1e21_V_per_m2": -1.13, "asymmetry": 0.0, "isotope": "59Co", "quadrupole_coupling_size_MHz": 11.5, "highest_NQR_line_MHz": 2.46}, "Co2": {"Vzz_1e21_V_per_m2": -3.02, "asymmetry": 0.0, "isotope": "59Co", "quadrupole_coupling_size_MHz": 30.7, "highest_NQR_line_MHz": 6.58}, "Zn": {"Vzz_1e21_V_per_m2": -1.21, "asymmetry": 0.0, "isotope": "67Zn", "quadrupole_coupling_size_MHz": 3.58, "highest_NQR_line_MHz": 1.07}, "Ga1": {"Vzz_1e21_V_per_m2": 0.8, "asymmetry": 0.0, "Vzz_axis": "along c (towards a neighbouring Ga)", "isotope": "69Ga", "quadrupole_coupling_size_MHz": 3.29, "highest_NQR_line_MHz": 1.65}, "Ga2": {"Vzz_1e21_V_per_m2": 2.13, "asymmetry": 0.0, "Vzz_axis": "along c", "isotope": "69Ga", "quadrupole_coupling_size_MHz": 8.79, "highest_NQR_line_MHz": 4.39}, "Ga3": {"Vzz_1e21_V_per_m2": 0.89, "asymmetry": 0.0, "Vzz_axis": "along c (towards a neighbouring Ga)", "isotope": "69Ga", "quadrupole_coupling_size_MHz": 3.69, "highest_NQR_line_MHz": 1.85}}}, "ground_state": {"method": "r²SCAN", "program": "dft", "energy_above_hull_meV_per_atom": 89, "magnetic_order": "antiferromagnetic"}, "notes_on_the_results": {"notes": ["By Löwdin's projections, Ga1's p orbital along the axis of Vzz holds 0.79 electrons, and the two across it 0.82 each on average; Ga2's p orbital along the axis of Vzz holds 0.90 electrons, and the two across it 0.86 each on average; Ga3's p orbital along the axis of Vzz holds 0.78 electrons, and the two across it 0.82 each on average. These counts move charge from anions to cations, so they compare only between sites with like neighbours, and to about 0.03 electron. In our tests an imbalance of under 0.2 electron followed the gradient poorly.", "At Co1, Co2 and Zn, a coarser mesh of k-points may change the gradient by up to a quarter, or by 0.04 × 10²¹ V/m² where it is small.", "The remaining notes are on the crystal's structure and ground state.", "The crystal's relaxation moved far from the starting structure."]}, "run_times": {"this_property": ["r²SCAN single point with electric field gradients, 2 runs (10 atoms, spin-polarised): 3.0 min (1,452 k-points) and 5.4 min (3,136 k-points) on 16 vCPUs (Intel Xeon).", "r²SCAN single point (10 atoms, 864 k-points, spin-polarised): 2.0 min on 16 vCPUs (Intel Xeon).", "Together these used 2.8 vCPU-hours."]}}